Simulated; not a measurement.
{"formula": "CeI2F", "space_group": "P6_3/mmc", "property": "magnetic ground state among collinear orders", "method": {"name": "r²SCAN+rVV10", "program": "dft", "known_error": "On compounds of Ce, Yb and the actinides in our tests, it told rightly whether a magnet has a net moment or is an antiferromagnet in 29 of 41, and gave moments to 30 of 43 that have no magnetic order. Its competing phases and elements may have used any of our builds. Put on one zero, their energies agreed within 0.13 meV per atom in nine of ten, but about one magnetic run in fifty ended in another state."}, "notes": ["The moments are spins alone, and a site's is that within a sphere whose radius is about 0.4 of its atom's shortest bond.", "The values with spin–orbit coupling rest on a further run, with no atom moved and the spins started along c. All the others leave it out. A small change in Ce's spin doesn't show that the coupling matters little.", "r²SCAN leaves the 4f electron of trivalent Ce at the Fermi level, which can make an insulator a metal. A partly filled 4f shell has several states in r²SCAN, and a calculation can end in one that is up to 0.1 eV per atom above the lowest.", "The moment on Ce is the spin alone, without the orbital moment, which opposes the spin and is usually larger."], "caution": "Some of these results are doubtful; see the notes after them.", "values": {"magnetic_order": "antiferromagnetic", "kind_of_order_is_decided_in_this_method": false, "net_moment_μB_per_formula_unit": 0.0, "site_moments_μB": {"Ce": [0.96, -0.96]}, "with_spin_orbit": {"sizes_of_spin_moments_μB": {"Ce": 0.95}}, "without_it_on_the_same_k_points": {"sizes_of_spin_moments_μB": {"Ce": 0.96}}, "list_of_orders": [{"order": "spins opposed in 2/3 of the Ce–Ce pairs at 4.22 Å, 1/3 at 7.32 Å and none at 7.88 Å", "energy_meV_per_magnetic_atom": -277}, {"order": "spins opposed in 2/3 of the Ce–Ce pairs at 4.22 Å, 1/3 at 7.32 Å and all at 7.88 Å", "energy_meV_per_magnetic_atom": -277}, {"order": "spins opposed in 2/3 of the Ce–Ce pairs at 4.22 Å, 2/3 at 7.32 Å and half at 7.88 Å", "energy_meV_per_magnetic_atom": -251}, {"order": "the ground state's order (spins opposed in 2/3 of the Ce–Ce pairs at 4.22 Å, 2/3 at 7.32 Å and all at 7.88 Å)", "energy_meV_per_magnetic_atom": -251}, {"order": "parallel spins", "energy_meV_per_magnetic_atom": 0}]}, "structure": {"cell": {"a": 4.241, "c": 15.665}, "sites": [["Ce", "2b", 0, 0, 0.25], ["I", "4f", "1/3", "2/3", 0.6088], ["F", "2c", "1/3", "2/3", 0.25]], "relaxed_in": "r²SCAN+rVV10", "starting_structure": "a calculated one, made by putting other elements into a structure from the Materials Project or the Crystallography Open Database and relaxing it with the learned potential PET-OMat"}, "ground_state": {"method": "r²SCAN+rVV10", "program": "dft", "energy_above_hull_meV_per_atom": 0}, "notes_on_the_results": {"notes": ["By their coarse meshes of k-points, the list's energies can be several meV off.", "The magnetic order is undecided, since the states that were compared may fill their orbitals differently. The values are for the one that ends lowest. Spins are opposed in 2/3 of the Ce–Ce pairs at 4.24 Å. The spins form alternating (102) layers, 3.3 Å apart.", "This is the lowest state found from 14 collinear starts. The list's distances and energies, per Ce, are from rougher runs with fewer k-points, on the structure relaxed from parallel spins. With the two compared states relaxed and with the full k-points, this state lies 225 meV per Ce below parallel spins. The order that is lowest in the list ends 0.1 meV per Ce above this one. The list leaves out further states, from −137 up.", "In our runs on such 4f spins, the parallel order and the best opposed one mostly lie within a few meV, so a difference this large probably comes from another filling of the 4f orbitals. So the order is in doubt.", "In its magnetic order, a distortion shifts atoms by up to 0.04 Å, which is averaged out in the structure that is given. Before that averaging, Ce has 3 F (2 at 2.43 and 1 at 2.48 Å).", "Beside the open 4f shell of trivalent Ce, the gap in r²SCAN+rVV10 usually opens at the 4f levels, and one of this size was typically a third of HSE06's in our tests."]}}